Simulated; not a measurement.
{"formula": "Pb4(CO3)Cl6·H2O", "space_group": "P2_1/m", "property": "Bader charges", "method": {"name": "r²SCAN+rVV10, with Bader's analysis of the density", "program": "our DFT code", "known_error": "In our tests on over 100 crystals, our DFT code's and VASP's mean charges of an element differed by 0.01 e in the median, and by about 0.3 e at most, in perchlorates, where our DFT code's match a calculation with all the electrons."}, "notes": ["Sites are numbered by element in the order of the structure's list, and are given only where an element's atoms differ by 0.05 e or more.", "A Bader charge is not an oxidation state: in a salt it's usually smaller, and in an alloy it also counts how the atoms share the space.", "Our own script averages the atoms' charges, and gives any maximum of the density on a bond between two like atoms of a non-metal or metalloid to those atoms.", "The values leave out spin–orbit coupling.", "The remaining notes are on the crystal's structure and ground state.", "The gap in r²SCAN+rVV10 is typically 20 to 30% too narrow, by our tests.", "With spin–orbit coupling a gap in r²SCAN+rVV10 is usually too narrow, so it needn't be nearer the real one than the gap without."], "values": {"mean_charges_e": {"Pb": 1.42, "H": 0.63, "C": 2.33, "O": -1.27, "Cl": -0.7}, "charges_of_unlike_sites_e": {"Pb1": 1.42, "Pb2": 1.37, "Pb3": 1.44, "O1": -1.26, "O2": -1.24, "O3": -1.29}, "mean_basin_volumes_Å3": {"Pb": 21.8, "H": 1.9, "C": 3.3, "O": 14.3, "Cl": 27.2}}, "structure": {"cell": {"a": 4.176, "b": 9.162, "c": 16.496, "beta": 91.68}, "sites": [["Pb", "2e", 0.2406, 0.25, 0.4631], ["Pb", "2e", 0.2498, 0.25, 0.9856], ["Pb", "4f", 0.3065, 0.5119, 0.7675], ["H", "4f", 0.258, 0.6667, 0.3976], ["C", "2e", 0.9097, 0.25, 0.7446], ["O", "2e", 0.173, 0.25, 0.7883], ["O", "2e", 0.7466, 0.25, 0.5655], ["O", "4f", 0.2094, 0.6273, 0.2788], ["Cl", "2e", 0.2143, 0.25, 0.2821], ["Cl", "2e", 0.7576, 0.25, 0.1043], ["Cl", "4f", 0.2606, 0.5495, 0.0863], ["Cl", "4f", 0.2666, 0.5296, 0.5869]], "relaxed_in": "r²SCAN+rVV10", "starting_structure": "a measured one from the Crystallography Open Database"}, "ground_state": {"method": "r²SCAN+rVV10", "program": "our DFT code", "energy_above_hull_meV_per_atom": 0, "magnetic_order": "none"}, "run_times": {"this_property": ["Our DFT code, r²SCAN+rVV10 single point with Bader charges (34 atoms, 64 k-points): 29 s on 16 vCPUs (AMD EPYC)."]}}